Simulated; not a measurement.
{"subject": "A step of wet etching: the Si–N bond of SiF₃–N(SiH₃)₂, attacked in water by water, helped by F⁻, with 3 further water molecules", "context": "The cluster is a free molecule that stands for one site of silicon nitride, with no lattice to hold it. The etchant is met in ammonium fluoride. Clusters and etchants are crossed systematically, so this needn't be a workable etch, and one step's rate isn't a film's etch rate.", "cluster_smiles": "F[Si:1](F)(F)[N:2]([SiH3])[SiH3]", "etchant_smiles": "[OH2:3].[F-]", "numbered_atoms": "1 is the centre, 2 leaves it, and 3 or an atom like it attacks. Protons on N, O, S and halogens are free to move, so the names are of the starting forms.", "total_charge": -1, "method": {"search": "A learned potential (OrbMol-v2), with a correction for the solvent that we fitted to DFT, searched at random for the complexes, intermediates and saddles, with protons passing directly or by way of the other molecules. It kept only paths on which the named etchant breaks the named bond, though a water may bind the centre too, and which leave the cluster's other bonds whole. So an attack by another of the molecules, on another bond or on a capping group may be faster. Most of that search ran on a quicker network that we taught to copy the potential, which then refined the lowest. All structures are closed shells, so no path by way of radicals, or of the solid's own electrons and holes, was searched.", "structures_and_vibrations": "B3LYP-D4 in PySCF, in a C-PCM continuum of water with SMD's radii (but at least 2 Å for metals), then converged the lowest candidates, followed each saddle downhill to both its ends by relaxations in short steps, and gave the vibrations, by differences of its forces. Its basis is def2-SVP on H to F, and def2-TZVP on heavier atoms without the main groups' f functions, with diffuse functions on N, chalcogens and halogens. Every structure, vibration and energy here is from DFT or beyond. ", "energies": "Final energies are single points by PySCF, in the def2-TZVPD basis with density fitting, in SMD's continuum of water at 25 °C, with SMD18's radii for Br and I and at least 2 Å for each metal. Elements past Kr have def2's scalar-relativistic core potentials, and there is no other relativity, no spin–orbit coupling and no counterpoise correction. The second continuum is C-PCM, with 1.2 times the van der Waals radii (1.32 Å for H, and at least 2.4 Å for metals) and no surface tensions. The values in a vacuum are on the same structures. There most ions with two or more negative charges don't bind their last electrons, which only the basis holds in. CCSD(T) is a composite estimate of its basis limit in a vacuum, with ωB97M-V's solvation energy added: Hartree–Fock in quadruple zeta, MP2's correlation extrapolated from triple and quadruple zeta (both by PySCF), and Psi4's DLPNO-CCSD(T) less its local MP2 in triple zeta, with its normal cut-offs, but for a tight one on pairs and looser ones on triples. The bases are jun-cc-pV(n+d)Z for H, B to F and Al to Cl, cc-pwCVnZ for the d block, and aug-cc-pwCVnZ less its highest diffuse shell for the heavier p block, with core potentials from Cu on. The d block's outer cores and the heavier p block's d shells are correlated, and other cores are frozen. On 14 small reactions of ours, the local approximation was 0.014 eV (0.6% of their mean size) from canonical CCSD(T) on average, and at most 0.04 eV (3%), and bound every complex a little too weakly.", "charges_and_bond_orders": "Charges, Wiberg's bond orders (both in intrinsic atomic orbitals) and frontier levels are ωB97M-V's in SMD. Atoms are numbered by their lines in that point's own structure, and angles are in degrees.", "free_energies": "A free energy adds to each method's energy the zero-point and thermal terms of a rigid rotor and harmonic oscillator, with Grimme's free-rotor entropy for soft modes, at 1 mol/L. Each state is the lowest arrangement that was found for it, with no symmetry number or entropy of conformers, so values are for one bond. Changes of conformer and of hydrogen bonds, the moves of protons away from an intermediate's centre or within the reactants' and products' complexes, and a metal's uptake of water are all taken to be fast.", "barriers_and_rates": "The barrier is the largest rise in free energy along the path, from the separate reactants, their complex, or any intermediate that is reached before that rise's top. B3LYP-D4, with estimated thermal terms, judges which minima off the path are so reached. But where such a minimum seemed deep enough to raise the barrier, and its way in lay within about 30 kJ/mol of that top, ωB97M-V at 25 °C settles it for all methods. Every method's barrier is along the path that is lowest by ωB97M-V, which needn't be its own lowest. Rates are Eyring's, with no tunnelling or recrossing. The continuum is that of pure water at 25 °C at every temperature, which is a rough stand-in for a hot or concentrated bath, and its own entropy is counted in the energy. Bringing molecules together costs a gas's entropy here, so a barrier from the separate reactants probably grows too fast with temperature, by roughly 15 kJ/mol in 100 K, and these rates give no reliable activation energy. One sort of minimum off the path doesn't count towards the barrier: one with another of the molecules on its centre, if breaking the named bond from there was found to be clearly easier than returning to the path."}, "known_errors": "These calculations missed their check against measurements, in every method. On 31 measured rates of molecules in water, ωB97M-V's barriers are 13 kJ/mol (17%) off on average, which is over a hundredfold in rate. It orders 49 of 53 clearly different pairs of molecules' rates rightly, but its differences are about as far off as the measured ones are large. Against 19 etch rates of Si, Ge and their compounds, each taken as one site's barrier, it's 27 kJ/mol (30%) off, and orders only 16 of 21 clear pairs rightly, so it doesn't predict selectivities. Its 22 activation energies are 30 kJ/mol (51%) too low on average. No molecule tested an oxidation, fluoride's attack on Si, or any bond of Si or Ge but Si–O, and nothing tested HfO₂, ZrO₂, a low-k film or any III–V compound but AlN. For Si–N bonds, ωB97M-V's barriers are 38 kJ/mol (40%) too low on average against six etch rates of silicon nitride, and they wrongly make it faster than silica in dilute HF. Water's own path also runs in such a bath, so a barrier above water's doesn't mean that this etchant slows the step. In our own tests, three new searches in place of the one, with an earlier and less thorough way of following them up, moved 102 barriers by 4 kJ/mol (6%) on average, 13 of them by over 10, and by at most 26. Converging and vibrating the structures again in a triple-zeta basis on every atom moved 21 smaller cases' barriers by 1.2 kJ/mol (1.4%) on average, and by at most 4. The forces leave out the grid's response. Adding it, on a finer grid, moved 34 structures' free energies by 0.3 kJ/mol on average (0.4% of a typical barrier), and by at most 3.", "separate_reactants": {"about": "The zero of every level is the cluster alone at 1 mol/L, and the etchant together with its waters at 1 mol/L, each in the continuum. The etchant's waters are arranged as in a further search, for forms with fewer hydrogen bonds, whose softer vibrations lower the free energy. ", "cluster": {"centre": "Si2", "centre's_charge": 2.08, "centre's_neighbours": [{"atoms": "Si2–N5", "group": "N(Si)(Si), which leaves", "length_ang": 1.675, "bond_order": 0.83, "charge": -1.36, "hydrogen_bonds_accepted": 0}, {"atoms": "Si2–F1", "group": "F", "length_ang": 1.591, "bond_order": 0.66, "charge": -0.56, "hydrogen_bonds_accepted": 0, "angle_from_the_leaving_atom": 114}, {"atoms": "Si2–F3", "group": "F", "length_ang": 1.592, "bond_order": 0.65, "charge": -0.56, "hydrogen_bonds_accepted": 0, "angle_from_the_leaving_atom": 110}, {"atoms": "Si2–F4", "group": "F", "length_ang": 1.592, "bond_order": 0.66, "charge": -0.56, "hydrogen_bonds_accepted": 0, "angle_from_the_leaving_atom": 114}], "highest_filled_eV": -10.519, "lowest_empty_eV": 0.73}, "etchant_with_its_waters": {"molecules": "F⁻ + 4 H₂O", "highest_filled_eV": -11.175, "imaginary_modes_counted_as_real_per_cm": ["52i", "10i"]}}, "mechanism": "associative: the centre takes a new group, and the bond breaks afterwards", "lowest_path_found": [{"point": "held point 1", "what": "No lower saddle was found for this part, in which Si2–F9 forms. In its place this is the structure relaxed with Si2–F9 held apart, from which DFT falls to the bonded side when it's let go.", "force_left_on_that_bond_eV_per_ang": 0.14, "free_energy_at_25_C_kJ_per_mol": {"ωB97M-V": 43.1, "PBE0-D3(BJ)": 45.7, "r²SCAN-D4": 38.7, "LC-ωPBE-D3(BJ)": 47.5, "ωB97M-V in C-PCM": 45.4}, "energy_without_thermal_terms_by_ωB97M-V_kJ_per_mol": -29.6, "centre": "Si2", "centre's_charge": 2.06, "centre's_neighbours": [{"atoms": "Si2–N5", "group": "N(Si)(Si), which leaves", "length_ang": 1.676, "bond_order": 0.83, "charge": -1.35, "hydrogen_bonds_accepted": 0}, {"atoms": "Si2–F1", "group": "F", "length_ang": 1.592, "bond_order": 0.65, "charge": -0.56, "hydrogen_bonds_accepted": 0, "angle_from_the_leaving_atom": 116}, {"atoms": "Si2–F3", "group": "F", "length_ang": 1.588, "bond_order": 0.66, "charge": -0.56, "hydrogen_bonds_accepted": 0, "angle_from_the_leaving_atom": 114}, {"atoms": "Si2–F4", "group": "F", "length_ang": 1.598, "bond_order": 0.64, "charge": -0.57, "hydrogen_bonds_accepted": 0, "angle_from_the_leaving_atom": 110}, {"atoms": "Si2–F9", "group": "F", "length_ang": 3.275, "bond_order": 0, "charge": -0.67, "hydrogen_bonds_accepted": 3, "angle_from_the_leaving_atom": 76}]}, {"point": "intermediate 1", "what": "an adduct", "molecules": "Si₃H₆NF₄⁻ + 4 H₂O", "free_energy_at_25_C_kJ_per_mol": {"ωB97M-V": -17.7, "PBE0-D3(BJ)": -10.2, "r²SCAN-D4": -19.2, "LC-ωPBE-D3(BJ)": -8.5, "ωB97M-V in C-PCM": -22.4}, "energy_without_thermal_terms_by_ωB97M-V_kJ_per_mol": -107.6, "centre": "Si2", "centre's_charge": 1.99, "centre's_neighbours": [{"atoms": "Si2–N5", "group": "N(Si)(Si), which leaves", "length_ang": 1.733, "bond_order": 0.73, "charge": -1.34, "hydrogen_bonds_accepted": 0}, {"atoms": "Si2–F1", "group": "F", "length_ang": 1.699, "bond_order": 0.51, "charge": -0.63, "hydrogen_bonds_accepted": 0, "angle_from_the_leaving_atom": 93}, {"atoms": "Si2–F3", "group": "F", "length_ang": 1.648, "bond_order": 0.58, "charge": -0.58, "hydrogen_bonds_accepted": 1, "angle_from_the_leaving_atom": 123}, {"atoms": "Si2–F4", "group": "F", "length_ang": 1.723, "bond_order": 0.48, "charge": -0.61, "hydrogen_bonds_accepted": 1, "angle_from_the_leaving_atom": 92}, {"atoms": "Si2–F9", "group": "F", "length_ang": 1.636, "bond_order": 0.6, "charge": -0.6, "hydrogen_bonds_accepted": 0, "angle_from_the_leaving_atom": 122}]}, {"point": "saddle 1", "what": "Between the two ends of its descents, Si2–O8 forms.", "unstable_mode_per_cm": "81i", "that_mode_mostly_changes": ["Si2–O8"], "free_energy_at_25_C_kJ_per_mol": {"ωB97M-V": 0.0, "PBE0-D3(BJ)": 12.3, "r²SCAN-D4": 0.1, "LC-ωPBE-D3(BJ)": 12.3, "ωB97M-V in C-PCM": -4.1}, "energy_without_thermal_terms_by_ωB97M-V_kJ_per_mol": -84.0, "centre": "Si2", "centre's_charge": 1.97, "centre's_neighbours": [{"atoms": "Si2–N5", "group": "N(Si)(Si), which leaves", "length_ang": 1.746, "bond_order": 0.69, "charge": -1.34, "hydrogen_bonds_accepted": 0}, {"atoms": "Si2–F1", "group": "F", "length_ang": 1.703, "bond_order": 0.5, "charge": -0.6, "hydrogen_bonds_accepted": 1, "angle_from_the_leaving_atom": 96}, {"atoms": "Si2–F3", "group": "F", "length_ang": 1.657, "bond_order": 0.57, "charge": -0.61, "hydrogen_bonds_accepted": 0, "angle_from_the_leaving_atom": 109}, {"atoms": "Si2–F4", "group": "F", "length_ang": 1.682, "bond_order": 0.53, "charge": -0.62, "hydrogen_bonds_accepted": 0, "angle_from_the_leaving_atom": 98}, {"atoms": "Si2–O8", "group": "OH₂", "length_ang": 2.828, "bond_order": 0.09, "charge": -0.8, "hydrogen_bonds_accepted": 0, "angle_from_the_leaving_atom": 178}, {"atoms": "Si2–F9", "group": "F", "length_ang": 1.673, "bond_order": 0.54, "charge": -0.59, "hydrogen_bonds_accepted": 1, "angle_from_the_leaving_atom": 107}]}, {"point": "intermediate 2", "what": "an adduct", "molecules": "Si₃H₈NOF₄⁻ + 3 H₂O", "free_energy_at_25_C_kJ_per_mol": {"ωB97M-V": -7.4, "PBE0-D3(BJ)": 6.0, "r²SCAN-D4": -9.8, "LC-ωPBE-D3(BJ)": 4.1, "ωB97M-V in C-PCM": -11.1}, "energy_without_thermal_terms_by_ωB97M-V_kJ_per_mol": -105.9, "centre": "Si2", "centre's_charge": 1.93, "centre's_neighbours": [{"atoms": "Si2–N5", "group": "N(Si)(Si), which leaves", "length_ang": 1.802, "bond_order": 0.62, "charge": -1.32, "hydrogen_bonds_accepted": 0}, {"atoms": "Si2–F1", "group": "F", "length_ang": 1.719, "bond_order": 0.47, "charge": -0.6, "hydrogen_bonds_accepted": 1, "angle_from_the_leaving_atom": 93}, {"atoms": "Si2–F3", "group": "F", "length_ang": 1.696, "bond_order": 0.51, "charge": -0.65, "hydrogen_bonds_accepted": 0, "angle_from_the_leaving_atom": 97}, {"atoms": "Si2–F4", "group": "F", "length_ang": 1.692, "bond_order": 0.5, "charge": -0.63, "hydrogen_bonds_accepted": 0, "angle_from_the_leaving_atom": 94}, {"atoms": "Si2–O8", "group": "OH₂", "length_ang": 1.963, "bond_order": 0.37, "charge": -0.69, "hydrogen_bonds_accepted": 0, "angle_from_the_leaving_atom": 179}, {"atoms": "Si2–F9", "group": "F", "length_ang": 1.715, "bond_order": 0.48, "charge": -0.61, "hydrogen_bonds_accepted": 1, "angle_from_the_leaving_atom": 96}]}, {"point": "saddle 2", "what": "Between the two ends of its descents, H20 moves from O8 to O10 and H21 moves from O10 to O11.", "unstable_mode_per_cm": "533i", "that_mode_mostly_changes": ["O10–H21", "O11–H21"], "free_energy_at_25_C_kJ_per_mol": {"ωB97M-V": 32.3, "PBE0-D3(BJ)": 36.8, "r²SCAN-D4": 17.4, "LC-ωPBE-D3(BJ)": 38.1, "ωB97M-V in C-PCM": 30.5}, "energy_without_thermal_terms_by_ωB97M-V_kJ_per_mol": -60.3, "note": "By ωB97M-V, with the thermal terms, it lies under a neighbouring minimum, and so is no barrier from that side.", "centre": "Si2", "centre's_charge": 1.91, "centre's_neighbours": [{"atoms": "Si2–N5", "group": "N(Si)(Si), which leaves", "length_ang": 1.843, "bond_order": 0.57, "charge": -1.33, "hydrogen_bonds_accepted": 0}, {"atoms": "Si2–F1", "group": "F", "length_ang": 1.713, "bond_order": 0.5, "charge": -0.66, "hydrogen_bonds_accepted": 0, "angle_from_the_leaving_atom": 94}, {"atoms": "Si2–F3", "group": "F", "length_ang": 1.714, "bond_order": 0.48, "charge": -0.64, "hydrogen_bonds_accepted": 0, "angle_from_the_leaving_atom": 92}, {"atoms": "Si2–F4", "group": "F", "length_ang": 1.74, "bond_order": 0.47, "charge": -0.61, "hydrogen_bonds_accepted": 1, "angle_from_the_leaving_atom": 178}, {"atoms": "Si2–O8", "group": "OH", "length_ang": 1.788, "bond_order": 0.53, "charge": -0.86, "hydrogen_bonds_accepted": 1, "angle_from_the_leaving_atom": 93}, {"atoms": "Si2–F9", "group": "F", "length_ang": 1.766, "bond_order": 0.43, "charge": -0.59, "hydrogen_bonds_accepted": 1, "angle_from_the_leaving_atom": 90}], "other_changing_bonds": [{"atoms": "O8–H20", "length_ang": 1.475, "bond_order": 0.22}, {"atoms": "O10–H20", "length_ang": 1.048, "bond_order": 0.62}, {"atoms": "O10–H21", "length_ang": 1.255, "bond_order": 0.38}, {"atoms": "O11–H21", "length_ang": 1.17, "bond_order": 0.46}]}, {"point": "intermediate 3", "what": "an adduct", "molecules": "Si₃H₇NOF₄²⁻ + H₃O⁺ + 2 H₂O", "free_energy_at_25_C_kJ_per_mol": {"ωB97M-V": 36.1, "PBE0-D3(BJ)": 42.7, "r²SCAN-D4": 24.8, "LC-ωPBE-D3(BJ)": 43.8, "ωB97M-V in C-PCM": 35.4}, "energy_without_thermal_terms_by_ωB97M-V_kJ_per_mol": -61.7, "centre": "Si2", "centre's_charge": 1.91, "centre's_neighbours": [{"atoms": "Si2–N5", "group": "N(Si)(Si), which leaves", "length_ang": 1.843, "bond_order": 0.57, "charge": -1.33, "hydrogen_bonds_accepted": 0}, {"atoms": "Si2–F1", "group": "F", "length_ang": 1.751, "bond_order": 0.44, "charge": -0.6, "hydrogen_bonds_accepted": 1, "angle_from_the_leaving_atom": 91}, {"atoms": "Si2–F3", "group": "F", "length_ang": 1.714, "bond_order": 0.5, "charge": -0.66, "hydrogen_bonds_accepted": 0, "angle_from_the_leaving_atom": 94}, {"atoms": "Si2–F4", "group": "F", "length_ang": 1.714, "bond_order": 0.48, "charge": -0.64, "hydrogen_bonds_accepted": 0, "angle_from_the_leaving_atom": 92}, {"atoms": "Si2–O8", "group": "OH", "length_ang": 1.776, "bond_order": 0.55, "charge": -0.89, "hydrogen_bonds_accepted": 1, "angle_from_the_leaving_atom": 93}, {"atoms": "Si2–F9", "group": "F", "length_ang": 1.77, "bond_order": 0.45, "charge": -0.59, "hydrogen_bonds_accepted": 1, "angle_from_the_leaving_atom": 179}]}, {"point": "saddle 3", "what": "Between the two ends of its descents, Si2–F9 breaks and H22 moves from O10 to F9.", "unstable_mode_per_cm": "230i", "that_mode_mostly_changes": ["F9–H22", "O10–H22", "Si2–F9"], "free_energy_at_25_C_kJ_per_mol": {"ωB97M-V": 46.1, "PBE0-D3(BJ)": 53.4, "r²SCAN-D4": 35.8, "LC-ωPBE-D3(BJ)": 54.1, "ωB97M-V in C-PCM": 40.1}, "energy_without_thermal_terms_by_ωB97M-V_kJ_per_mol": -43.3, "centre": "Si2", "centre's_charge": 1.92, "centre's_neighbours": [{"atoms": "Si2–N5", "group": "N(Si)(Si), which leaves", "length_ang": 1.791, "bond_order": 0.62, "charge": -1.34, "hydrogen_bonds_accepted": 0}, {"atoms": "Si2–F1", "group": "F", "length_ang": 1.709, "bond_order": 0.48, "charge": -0.59, "hydrogen_bonds_accepted": 1, "angle_from_the_leaving_atom": 95}, {"atoms": "Si2–F3", "group": "F", "length_ang": 1.683, "bond_order": 0.54, "charge": -0.63, "hydrogen_bonds_accepted": 0, "angle_from_the_leaving_atom": 98}, {"atoms": "Si2–F4", "group": "F", "length_ang": 1.694, "bond_order": 0.51, "charge": -0.62, "hydrogen_bonds_accepted": 0, "angle_from_the_leaving_atom": 96}, {"atoms": "Si2–O8", "group": "OH", "length_ang": 1.729, "bond_order": 0.6, "charge": -0.89, "hydrogen_bonds_accepted": 1, "angle_from_the_leaving_atom": 102}, {"atoms": "Si2–F9", "group": "F", "length_ang": 2.22, "bond_order": 0.21, "charge": -0.58, "hydrogen_bonds_accepted": 1, "angle_from_the_leaving_atom": 176}], "other_changing_bonds": [{"atoms": "F9–H22", "length_ang": 1.165, "bond_order": 0.39}, {"atoms": "O10–H22", "length_ang": 1.186, "bond_order": 0.44}]}, {"point": "intermediate 4", "what": "an adduct", "molecules": "Si₃H₇NOF₃⁻ + HF + 3 H₂O", "free_energy_at_25_C_kJ_per_mol": {"ωB97M-V": -3.7, "PBE0-D3(BJ)": -3.2, "r²SCAN-D4": -8.6, "LC-ωPBE-D3(BJ)": -0.4, "ωB97M-V in C-PCM": -11.8}, "energy_without_thermal_terms_by_ωB97M-V_kJ_per_mol": -89.4, "centre": "Si2", "centre's_charge": 1.96, "centre's_neighbours": [{"atoms": "Si2–N5", "group": "N(Si)(Si), which leaves", "length_ang": 1.747, "bond_order": 0.71, "charge": -1.33, "hydrogen_bonds_accepted": 0}, {"atoms": "Si2–F1", "group": "F", "length_ang": 1.645, "bond_order": 0.59, "charge": -0.6, "hydrogen_bonds_accepted": 0, "angle_from_the_leaving_atom": 119}, {"atoms": "Si2–F3", "group": "F", "length_ang": 1.713, "bond_order": 0.48, "charge": -0.63, "hydrogen_bonds_accepted": 0, "angle_from_the_leaving_atom": 92}, {"atoms": "Si2–F4", "group": "F", "length_ang": 1.708, "bond_order": 0.48, "charge": -0.63, "hydrogen_bonds_accepted": 0, "angle_from_the_leaving_atom": 92}, {"atoms": "Si2–O12", "group": "OH", "length_ang": 1.687, "bond_order": 0.65, "charge": -0.83, "hydrogen_bonds_accepted": 1, "angle_from_the_leaving_atom": 124}]}, {"point": "saddle 4", "what": "Between the two ends of its descents, H20 moves from F9 to N5.", "unstable_mode_per_cm": "566i", "that_mode_mostly_changes": ["N5–H20", "F9–H20"], "free_energy_at_25_C_kJ_per_mol": {"ωB97M-V": 23.8, "PBE0-D3(BJ)": 25.0, "r²SCAN-D4": 14.1, "LC-ωPBE-D3(BJ)": 25.5, "ωB97M-V in C-PCM": 19.3}, "energy_without_thermal_terms_by_ωB97M-V_kJ_per_mol": -59.6, "note": "By ωB97M-V, with the thermal terms, it lies under a neighbouring minimum, and so is no barrier from that side.", "centre": "Si2", "centre's_charge": 1.96, "centre's_neighbours": [{"atoms": "Si2–N5", "group": "NH(Si)(Si), which leaves", "length_ang": 1.824, "bond_order": 0.58, "charge": -1.22, "hydrogen_bonds_accepted": 0}, {"atoms": "Si2–F1", "group": "F", "length_ang": 1.639, "bond_order": 0.6, "charge": -0.6, "hydrogen_bonds_accepted": 0, "angle_from_the_leaving_atom": 117}, {"atoms": "Si2–F3", "group": "F", "length_ang": 1.7, "bond_order": 0.49, "charge": -0.62, "hydrogen_bonds_accepted": 0, "angle_from_the_leaving_atom": 90}, {"atoms": "Si2–F4", "group": "F", "length_ang": 1.71, "bond_order": 0.49, "charge": -0.63, "hydrogen_bonds_accepted": 0, "angle_from_the_leaving_atom": 88}, {"atoms": "Si2–O8", "group": "OH", "length_ang": 1.651, "bond_order": 0.75, "charge": -0.9, "hydrogen_bonds_accepted": 1, "angle_from_the_leaving_atom": 122}], "other_changing_bonds": [{"atoms": "N5–H20", "length_ang": 1.281, "bond_order": 0.43}, {"atoms": "F9–H20", "length_ang": 1.169, "bond_order": 0.38}]}, {"point": "intermediate 5", "what": "an adduct", "molecules": "Si₃H₈NOF₃ + F⁻ + 3 H₂O", "free_energy_at_25_C_kJ_per_mol": {"ωB97M-V": 32.7, "PBE0-D3(BJ)": 34.5, "r²SCAN-D4": 24.9, "LC-ωPBE-D3(BJ)": 33.7, "ωB97M-V in C-PCM": 28.5}, "energy_without_thermal_terms_by_ωB97M-V_kJ_per_mol": -59.8, "centre": "Si2", "centre's_charge": 1.97, "centre's_neighbours": [{"atoms": "Si2–N5", "group": "NH(Si)(Si), which leaves", "length_ang": 1.855, "bond_order": 0.54, "charge": -1.16, "hydrogen_bonds_accepted": 0}, {"atoms": "Si2–F1", "group": "F", "length_ang": 1.635, "bond_order": 0.61, "charge": -0.59, "hydrogen_bonds_accepted": 0, "angle_from_the_leaving_atom": 117}, {"atoms": "Si2–F3", "group": "F", "length_ang": 1.694, "bond_order": 0.5, "charge": -0.62, "hydrogen_bonds_accepted": 0, "angle_from_the_leaving_atom": 89}, {"atoms": "Si2–F4", "group": "F", "length_ang": 1.702, "bond_order": 0.5, "charge": -0.63, "hydrogen_bonds_accepted": 0, "angle_from_the_leaving_atom": 87}, {"atoms": "Si2–O8", "group": "OH", "length_ang": 1.643, "bond_order": 0.77, "charge": -0.91, "hydrogen_bonds_accepted": 1, "angle_from_the_leaving_atom": 121}]}, {"point": "saddle 5", "what": "Between the two ends of its descents, Si2–N5 breaks.", "unstable_mode_per_cm": "187i", "that_mode_mostly_changes": ["Si2–N5"], "free_energy_at_25_C_kJ_per_mol": {"ωB97M-V": 19.3, "PBE0-D3(BJ)": 23.0, "r²SCAN-D4": 11.7, "LC-ωPBE-D3(BJ)": 24.6, "ωB97M-V in C-PCM": 17.7}, "energy_without_thermal_terms_by_ωB97M-V_kJ_per_mol": -68.3, "note": "By ωB97M-V, with the thermal terms, it lies under a neighbouring minimum, and so is no barrier from that side.", "centre": "Si2", "centre's_charge": 2.02, "centre's_neighbours": [{"atoms": "Si2–N5", "group": "NH(Si)(Si), which leaves", "length_ang": 2.299, "bond_order": 0.27, "charge": -1.13, "hydrogen_bonds_accepted": 0}, {"atoms": "Si2–F1", "group": "F", "length_ang": 1.615, "bond_order": 0.61, "charge": -0.57, "hydrogen_bonds_accepted": 0, "angle_from_the_leaving_atom": 83}, {"atoms": "Si2–F3", "group": "F", "length_ang": 1.616, "bond_order": 0.61, "charge": -0.58, "hydrogen_bonds_accepted": 0, "angle_from_the_leaving_atom": 81}, {"atoms": "Si2–F4", "group": "F", "length_ang": 1.64, "bond_order": 0.58, "charge": -0.61, "hydrogen_bonds_accepted": 0, "angle_from_the_leaving_atom": 174}, {"atoms": "Si2–O10", "group": "OH", "length_ang": 1.607, "bond_order": 0.83, "charge": -0.94, "hydrogen_bonds_accepted": 0, "angle_from_the_leaving_atom": 87}]}, {"point": "the products' complex", "molecules": "SiH₂O₂F₃⁻ + Si₂H₇N + HF + 2 H₂O", "free_energy_at_25_C_kJ_per_mol": {"ωB97M-V": -13.9, "PBE0-D3(BJ)": -12.4, "r²SCAN-D4": -20.4, "LC-ωPBE-D3(BJ)": -10.4, "ωB97M-V in C-PCM": -24.0}, "energy_without_thermal_terms_by_ωB97M-V_kJ_per_mol": -97.9, "centre": "Si2", "centre's_charge": 2.0, "centre's_neighbours": [{"atoms": "Si2–N5", "group": "NH(Si)(Si), which leaves", "length_ang": 3.88, "bond_order": 0, "charge": -1.17, "hydrogen_bonds_accepted": 1}, {"atoms": "Si2–F1", "group": "F", "length_ang": 1.707, "bond_order": 0.5, "charge": -0.66, "hydrogen_bonds_accepted": 0}, {"atoms": "Si2–F3", "group": "F", "length_ang": 1.645, "bond_order": 0.58, "charge": -0.6, "hydrogen_bonds_accepted": 0}, {"atoms": "Si2–F4", "group": "F", "length_ang": 1.697, "bond_order": 0.5, "charge": -0.66, "hydrogen_bonds_accepted": 0}, {"atoms": "Si2–O10", "group": "OH", "length_ang": 1.68, "bond_order": 0.65, "charge": -0.85, "hydrogen_bonds_accepted": 2}, {"atoms": "Si2–O11", "group": "OH", "length_ang": 1.667, "bond_order": 0.72, "charge": -0.92, "hydrogen_bonds_accepted": 0}]}], "no_reactants'_complex": "By ωB97M-V at 25 °C, the lowest that was found lies above both the separate reactants and a saddle or held point that leads on from it, so it's left out, and the path starts from the separate reactants.", "another_path": {"mechanism": "associative: the centre takes a new group, and the bond breaks afterwards", "points": [{"point": "saddle 6", "what": "Between the two ends of its descents, Si2–O10 forms and H21 moves from O10 to F9.", "unstable_mode_per_cm": "97i", "that_mode_mostly_changes": ["Si2–O10"], "free_energy_at_25_C_kJ_per_mol": {"ωB97M-V": 52.0, "PBE0-D3(BJ)": 57.5, "r²SCAN-D4": 49.2, "LC-ωPBE-D3(BJ)": 58.4, "ωB97M-V in C-PCM": 50.0}, "energy_without_thermal_terms_by_ωB97M-V_kJ_per_mol": -30.8, "centre": "Si2", "centre's_charge": 2.02, "centre's_neighbours": [{"atoms": "Si2–N5", "group": "N(Si)(Si), which leaves", "length_ang": 1.688, "bond_order": 0.81, "charge": -1.35, "hydrogen_bonds_accepted": 0}, {"atoms": "Si2–F1", "group": "F", "length_ang": 1.623, "bond_order": 0.6, "charge": -0.59, "hydrogen_bonds_accepted": 0, "angle_from_the_leaving_atom": 104}, {"atoms": "Si2–F3", "group": "F", "length_ang": 1.598, "bond_order": 0.64, "charge": -0.57, "hydrogen_bonds_accepted": 0, "angle_from_the_leaving_atom": 119}, {"atoms": "Si2–F4", "group": "F", "length_ang": 1.595, "bond_order": 0.65, "charge": -0.57, "hydrogen_bonds_accepted": 0, "angle_from_the_leaving_atom": 118}, {"atoms": "Si2–O10", "group": "OH₂", "length_ang": 2.462, "bond_order": 0.15, "charge": -0.74, "hydrogen_bonds_accepted": 1, "angle_from_the_leaving_atom": 86}], "other_imaginary_modes_counted_as_real_per_cm": ["5i"]}, "intermediate 4", "saddle 4", "intermediate 5", "saddle 5", "the products' complex"], "barrier_at_25_C_kJ_per_mol": {"ωB97M-V": 52.0, "PBE0-D3(BJ)": 57.5, "r²SCAN-D4": 49.2, "LC-ωPBE-D3(BJ)": 58.4, "ωB97M-V in C-PCM": 50.0}}, "a_third_path": {"mechanism": "associative: the centre takes a new group, and the bond breaks afterwards", "points": [{"point": "held point 2", "what": "No lower saddle was found for this part, in which Si2–O8 forms. In its place this is the structure relaxed with Si2–O8 held apart, from which DFT falls to the bonded side when it's let go.", "force_left_on_that_bond_eV_per_ang": 0.09, "free_energy_at_25_C_kJ_per_mol": {"ωB97M-V": 55.3, "PBE0-D3(BJ)": 58.5, "r²SCAN-D4": 51.5, "LC-ωPBE-D3(BJ)": 60.8, "ωB97M-V in C-PCM": 53.3}, "energy_without_thermal_terms_by_ωB97M-V_kJ_per_mol": -24.6, "centre": "Si2", "centre's_charge": 2.05, "centre's_neighbours": [{"atoms": "Si2–N5", "group": "N(Si)(Si), which leaves", "length_ang": 1.676, "bond_order": 0.84, "charge": -1.35, "hydrogen_bonds_accepted": 0}, {"atoms": "Si2–F1", "group": "F", "length_ang": 1.598, "bond_order": 0.64, "charge": -0.57, "hydrogen_bonds_accepted": 0, "angle_from_the_leaving_atom": 110}, {"atoms": "Si2–F3", "group": "F", "length_ang": 1.588, "bond_order": 0.66, "charge": -0.56, "hydrogen_bonds_accepted": 0, "angle_from_the_leaving_atom": 114}, {"atoms": "Si2–F4", "group": "F", "length_ang": 1.592, "bond_order": 0.65, "charge": -0.56, "hydrogen_bonds_accepted": 0, "angle_from_the_leaving_atom": 116}, {"atoms": "Si2–O8", "group": "OH₂", "length_ang": 3.367, "bond_order": 0, "charge": -0.85, "hydrogen_bonds_accepted": 0, "angle_from_the_leaving_atom": 80}]}, {"point": "intermediate 6", "what": "an adduct", "molecules": "Si₃H₈NOF₃ + F⁻ + 3 H₂O", "free_energy_at_25_C_kJ_per_mol": {"ωB97M-V": 18.7, "PBE0-D3(BJ)": 16.5, "r²SCAN-D4": 6.2, "LC-ωPBE-D3(BJ)": 18.3, "ωB97M-V in C-PCM": 17.9}, "energy_without_thermal_terms_by_ωB97M-V_kJ_per_mol": -67.0, "centre": "Si2", "centre's_charge": 1.97, "centre's_neighbours": [{"atoms": "Si2–N5", "group": "N(Si)(Si), which leaves", "length_ang": 1.733, "bond_order": 0.73, "charge": -1.34, "hydrogen_bonds_accepted": 0}, {"atoms": "Si2–F1", "group": "F", "length_ang": 1.695, "bond_order": 0.5, "charge": -0.63, "hydrogen_bonds_accepted": 0, "angle_from_the_leaving_atom": 93}, {"atoms": "Si2–F3", "group": "F", "length_ang": 1.638, "bond_order": 0.61, "charge": -0.59, "hydrogen_bonds_accepted": 0, "angle_from_the_leaving_atom": 122}, {"atoms": "Si2–F4", "group": "F", "length_ang": 1.698, "bond_order": 0.5, "charge": -0.63, "hydrogen_bonds_accepted": 0, "angle_from_the_leaving_atom": 93}, {"atoms": "Si2–O10", "group": "OH₂", "length_ang": 1.73, "bond_order": 0.56, "charge": -0.74, "hydrogen_bonds_accepted": 0, "angle_from_the_leaving_atom": 121}]}, {"point": "saddle 7", "what": "Between the two ends of its descents, H23 moves from O11 to F9 and H26 moves from O12 to O11.", "unstable_mode_per_cm": "519i", "that_mode_mostly_changes": ["O12–H26", "O11–H26"], "free_energy_at_25_C_kJ_per_mol": {"PBE0-D3(BJ)": 29.4, "r²SCAN-D4": 18.3, "LC-ωPBE-D3(BJ)": 32.7, "ωB97M-V in C-PCM": 30.1}, "energy_without_thermal_terms_by_ωB97M-V_kJ_per_mol": -51.9, "centre": "Si2", "centre's_charge": 1.96, "centre's_neighbours": [{"atoms": "Si2–N5", "group": "N(Si)(Si), which leaves", "length_ang": 1.736, "bond_order": 0.73, "charge": -1.34, "hydrogen_bonds_accepted": 0}, {"atoms": "Si2–F1", "group": "F", "length_ang": 1.704, "bond_order": 0.51, "charge": -0.62, "hydrogen_bonds_accepted": 0, "angle_from_the_leaving_atom": 92}, {"atoms": "Si2–F3", "group": "F", "length_ang": 1.642, "bond_order": 0.59, "charge": -0.6, "hydrogen_bonds_accepted": 0, "angle_from_the_leaving_atom": 121}, {"atoms": "Si2–F4", "group": "F", "length_ang": 1.657, "bond_order": 0.57, "charge": -0.59, "hydrogen_bonds_accepted": 1, "angle_from_the_leaving_atom": 121}, {"atoms": "Si2–O12", "group": "OH", "length_ang": 1.772, "bond_order": 0.52, "charge": -0.8, "hydrogen_bonds_accepted": 1, "angle_from_the_leaving_atom": 93}], "other_changing_bonds": [{"atoms": "F9–H23", "length_ang": 1.366, "bond_order": 0.24}, {"atoms": "O11–H23", "length_ang": 1.06, "bond_order": 0.6}, {"atoms": "O11–H26", "length_ang": 1.162, "bond_order": 0.47}, {"atoms": "O12–H26", "length_ang": 1.26, "bond_order": 0.37}]}, "intermediate 4", "saddle 4", "intermediate 5", "saddle 5", "the products' complex"], "barrier_at_25_C_kJ_per_mol": {"ωB97M-V": 55.3, "PBE0-D3(BJ)": 58.5, "r²SCAN-D4": 51.5, "LC-ωPBE-D3(BJ)": 60.8, "ωB97M-V in C-PCM": 53.3}}, "other_minima": [{"point": "intermediate 7", "what": "an adduct", "molecules": "Si₃H₈NOF₄⁻ + 3 H₂O", "free_energy_at_25_C_kJ_per_mol": {"ωB97M-V": -21.8, "PBE0-D3(BJ)": -8.8, "r²SCAN-D4": -21.3, "LC-ωPBE-D3(BJ)": -16.3}, "energy_without_thermal_terms_by_ωB97M-V_kJ_per_mol": -122.0, "centre": "Si2", "centre's_charge": 1.95, "centre's_neighbours": [{"atoms": "Si2–N5", "group": "NH(Si)(Si), which leaves", "length_ang": 2.059, "bond_order": 0.36, "charge": -1.09, "hydrogen_bonds_accepted": 0}, {"atoms": "Si2–F1", "group": "F", "length_ang": 1.705, "bond_order": 0.49, "charge": -0.62, "hydrogen_bonds_accepted": 1, "angle_from_the_leaving_atom": 87}, {"atoms": "Si2–F3", "group": "F", "length_ang": 1.704, "bond_order": 0.5, "charge": -0.62, "hydrogen_bonds_accepted": 0, "angle_from_the_leaving_atom": 85}, {"atoms": "Si2–F4", "group": "F", "length_ang": 1.683, "bond_order": 0.54, "charge": -0.64, "hydrogen_bonds_accepted": 0, "angle_from_the_leaving_atom": 176}, {"atoms": "Si2–O8", "group": "OH", "length_ang": 1.737, "bond_order": 0.58, "charge": -0.9, "hydrogen_bonds_accepted": 1, "angle_from_the_leaving_atom": 89}, {"atoms": "Si2–F9", "group": "F", "length_ang": 1.705, "bond_order": 0.49, "charge": -0.63, "hydrogen_bonds_accepted": 0, "angle_from_the_leaving_atom": 87}]}], "ways_into_side_wells": [{"from": "intermediate 6", "to": "an adduct", "point": "saddle 8", "what": "Between the two ends of its descents, Si2–O11 forms.", "unstable_mode_per_cm": "81i", "that_mode_mostly_changes": ["Si2–O11"], "free_energy_at_25_C_kJ_per_mol": {"ωB97M-V": 46.6, "PBE0-D3(BJ)": 53.4, "r²SCAN-D4": 37.2, "LC-ωPBE-D3(BJ)": 53.6, "ωB97M-V in C-PCM": 40.3}, "energy_without_thermal_terms_by_ωB97M-V_kJ_per_mol": -50.8, "centre": "Si2", "centre's_charge": 1.95, "centre's_neighbours": [{"atoms": "Si2–N5", "group": "N(Si)(Si), which leaves", "length_ang": 1.76, "bond_order": 0.71, "charge": -1.32, "hydrogen_bonds_accepted": 0}, {"atoms": "Si2–F1", "group": "F", "length_ang": 1.68, "bond_order": 0.52, "charge": -0.61, "hydrogen_bonds_accepted": 0, "angle_from_the_leaving_atom": 92}, {"atoms": "Si2–F3", "group": "F", "length_ang": 1.64, "bond_order": 0.58, "charge": -0.61, "hydrogen_bonds_accepted": 0, "angle_from_the_leaving_atom": 107}, {"atoms": "Si2–F4", "group": "F", "length_ang": 1.68, "bond_order": 0.52, "charge": -0.61, "hydrogen_bonds_accepted": 0, "angle_from_the_leaving_atom": 92}, {"atoms": "Si2–O10", "group": "OH₂", "length_ang": 1.786, "bond_order": 0.52, "charge": -0.7, "hydrogen_bonds_accepted": 0, "angle_from_the_leaving_atom": 155}, {"atoms": "Si2–O11", "group": "OH₂", "length_ang": 2.726, "bond_order": 0.1, "charge": -0.8, "hydrogen_bonds_accepted": 0, "angle_from_the_leaving_atom": 80}]}, {"from": "intermediate 4", "to": "an adduct", "point": "saddle 9", "what": "Between the two ends of its descents, Si2–O10 forms and H24 moves from F9 to O11.", "unstable_mode_per_cm": "90i", "that_mode_mostly_changes": ["Si2–O10"], "free_energy_at_25_C_kJ_per_mol": {"ωB97M-V": 31.8, "PBE0-D3(BJ)": 41.8, "r²SCAN-D4": 26.2, "LC-ωPBE-D3(BJ)": 39.8, "ωB97M-V in C-PCM": 25.6}, "energy_without_thermal_terms_by_ωB97M-V_kJ_per_mol": -49.4, "centre": "Si2", "centre's_charge": 1.94, "centre's_neighbours": [{"atoms": "Si2–N5", "group": "N(Si)(Si), which leaves", "length_ang": 1.757, "bond_order": 0.67, "charge": -1.34, "hydrogen_bonds_accepted": 0}, {"atoms": "Si2–F1", "group": "F", "length_ang": 1.683, "bond_order": 0.53, "charge": -0.62, "hydrogen_bonds_accepted": 0, "angle_from_the_leaving_atom": 99}, {"atoms": "Si2–F3", "group": "F", "length_ang": 1.665, "bond_order": 0.56, "charge": -0.62, "hydrogen_bonds_accepted": 0, "angle_from_the_leaving_atom": 104}, {"atoms": "Si2–F4", "group": "F", "length_ang": 1.674, "bond_order": 0.53, "charge": -0.61, "hydrogen_bonds_accepted": 0, "angle_from_the_leaving_atom": 99}, {"atoms": "Si2–O10", "group": "OH₂", "length_ang": 2.662, "bond_order": 0.12, "charge": -0.79, "hydrogen_bonds_accepted": 0, "angle_from_the_leaving_atom": 179}, {"atoms": "Si2–O11", "group": "OH", "length_ang": 1.764, "bond_order": 0.54, "charge": -0.77, "hydrogen_bonds_accepted": 1, "angle_from_the_leaving_atom": 104}], "other_changing_bonds": [{"atoms": "F9–H24", "length_ang": 1.119, "bond_order": 0.43}, {"atoms": "O11–H24", "length_ang": 1.229, "bond_order": 0.39}]}, {"from": "intermediate 2", "to": "intermediate 7", "point": "saddle 10", "what": "Between the two ends of its descents, H19 moves from O10 to O12, H21 moves from O8 to O10 and H26 moves from O12 to N5.", "unstable_mode_per_cm": "677i", "that_mode_mostly_changes": ["O12–H19", "O10–H19"], "free_energy_at_25_C_kJ_per_mol": {"ωB97M-V": 40.5, "PBE0-D3(BJ)": 42.2, "r²SCAN-D4": 23.5, "LC-ωPBE-D3(BJ)": 42.6, "ωB97M-V in C-PCM": 38.6}, "energy_without_thermal_terms_by_ωB97M-V_kJ_per_mol": -51.5, "centre": "Si2", "centre's_charge": 1.91, "centre's_neighbours": [{"atoms": "Si2–N5", "group": "N(Si)(Si), which leaves", "length_ang": 1.885, "bond_order": 0.54, "charge": -1.3, "hydrogen_bonds_accepted": 1}, {"atoms": "Si2–F1", "group": "F", "length_ang": 1.742, "bond_order": 0.46, "charge": -0.62, "hydrogen_bonds_accepted": 1, "angle_from_the_leaving_atom": 91}, {"atoms": "Si2–F3", "group": "F", "length_ang": 1.722, "bond_order": 0.48, "charge": -0.64, "hydrogen_bonds_accepted": 0, "angle_from_the_leaving_atom": 90}, {"atoms": "Si2–F4", "group": "F", "length_ang": 1.722, "bond_order": 0.5, "charge": -0.66, "hydrogen_bonds_accepted": 0, "angle_from_the_leaving_atom": 179}, {"atoms": "Si2–O8", "group": "OH", "length_ang": 1.779, "bond_order": 0.53, "charge": -0.85, "hydrogen_bonds_accepted": 1, "angle_from_the_leaving_atom": 92}, {"atoms": "Si2–F9", "group": "F", "length_ang": 1.722, "bond_order": 0.48, "charge": -0.65, "hydrogen_bonds_accepted": 0, "angle_from_the_leaving_atom": 91}], "other_changing_bonds": [{"atoms": "O8–H21", "length_ang": 1.432, "bond_order": 0.24}, {"atoms": "O10–H19", "length_ang": 1.2, "bond_order": 0.43}, {"atoms": "O10–H21", "length_ang": 1.059, "bond_order": 0.6}, {"atoms": "O12–H19", "length_ang": 1.217, "bond_order": 0.41}]}], "net_reaction": {"about": "That bond's reaction with the neutral reagent, between separate molecules in the continuum with no explicit water, each at 1 mol/L but for water, which is pure. Against eight measured equilibria, ωB97M-V's net reactions are 28 kJ/mol (109%) too favourable for the four in which HF replaces a borate's OH, and 6 (47%) off on average for the rest.", "smiles": "F[Si](F)(F)N([SiH3])[SiH3] + O >> O[Si](F)(F)F + [SiH3]N[SiH3]", "free_energy_at_25_C_kJ_per_mol": {"ωB97M-V": -38.2, "PBE0-D3(BJ)": -36.5, "r²SCAN-D4": -42.2, "LC-ωPBE-D3(BJ)": -33.6, "CCSD(T)": -39.1, "ωB97M-V in C-PCM": -42.2}, "energy_without_thermal_terms_by_ωB97M-V_kJ_per_mol": -18.8}, "other_saddles_or_held_points": {"about": "These are the structures' own B3LYP-D4 energies, with no thermal terms, above the separate reactants. None is on the paths above.", "list": [{"between": ["intermediate 4", "intermediate 2"], "is_a_saddle": true, "energy_kJ_per_mol": -31.0, "changing_bonds_ang": ["Si–F 2.72"]}]}, "starts_in_the_search": 8707, "doubts": ["Some of these results are doubtful; see the notes after them."], "series": ["Si–N(SiH₃)₂, with NH₂ or F on the centre, in which what changes is the number of F groups on the centre", "SiF₃ bound to N, in which what changes is the group that leaves", "SiF₃ bound to SiH₃ through a bridge, in which what changes is the bridge", "SiF₃–N(SiH₃)₂ with each etchant"], "structures_ang": {"the separate cluster": ["F -1.927 -1.935 0.408", "Si -1.650 -0.385 0.175", "F -2.467 0.034 -1.125", "F -2.358 0.335 1.406", "N -0.030 0.000 -0.006", "Si 1.137 -0.373 1.275", "Si 0.601 0.782 -1.466", "H 1.771 0.876 1.752", "H 2.174 -1.291 0.753", "H 0.373 -1.018 2.368", "H 2.046 0.982 -1.212", "H 0.401 -0.089 -2.646", "H -0.073 2.082 -1.682"], "held point 1": ["F -2.134 -0.012 -0.539", "Si -1.642 1.145 0.436", "F -1.645 0.539 1.904", "F -2.844 2.199 0.399", "N -0.200 1.887 0.012", "Si -0.164 3.065 -1.312", "Si 1.355 1.661 0.833", "O 2.411 -1.777 2.376", "F 0.574 -1.259 0.622", "O -1.371 -3.025 -2.037", "O -1.436 -2.874 0.786", "O 0.772 -1.188 -1.950", "H -1.306 2.780 -2.211", "H -0.263 4.447 -0.788", "H 1.122 2.898 -2.026", "H 1.932 3.028 0.939", "H 1.145 1.115 2.186", "H 2.286 0.848 0.028", "H 2.357 -1.068 3.032", "H 1.705 -1.556 1.707", "H -0.635 -2.382 -2.138", "H -1.487 -3.069 -1.062", "H -0.649 -2.257 0.773", "H -1.118 -3.680 1.218", "H 0.722 -1.163 -0.951", "H 0.513 -0.301 -2.237"], "intermediate 1": ["F 2.055 0.484 -2.222", "Si 1.105 1.303 -1.076", "F 1.962 0.552 0.114", "F 0.257 2.157 0.156", "N -0.368 0.654 -1.717", "Si -1.892 1.443 -1.388", "Si -0.306 -0.759 -2.743", "O -0.742 0.677 2.340", "F 1.716 2.731 -1.592", "O 1.480 -2.067 1.150", "O 1.360 -0.682 3.556", "O -1.254 -1.660 0.964", "H -1.790 2.911 -1.569", "H -2.875 0.937 -2.378", "H -2.435 1.164 -0.037", "H 0.552 -1.819 -2.164", "H -1.685 -1.301 -2.837", "H 0.151 -0.467 -4.125", "H 0.038 0.313 2.820", "H -0.371 1.245 1.639", "H 1.799 -1.302 0.640", "H 0.500 -2.030 1.034", "H 2.187 -0.193 3.682", "H 1.509 -1.236 2.751", "H -1.183 -0.808 1.464", "H -1.772 -2.245 1.536"], "saddle 1": ["F 0.644 -1.083 0.151", "Si 0.353 -0.023 -1.150", "F 1.383 -0.956 -2.051", "F 0.446 1.156 -2.346", "N -1.286 -0.539 -1.461", "Si -2.133 0.145 -2.818", "Si -2.021 -1.715 -0.410", "O 2.998 0.785 -0.562", "F 0.283 1.216 -0.028", "O 0.880 -0.440 2.848", "O -1.187 1.396 2.322", "O 2.987 1.204 2.186", "H -3.463 -0.508 -2.915", "H -1.424 -0.087 -4.101", "H -2.364 1.605 -2.674", "H -3.421 -1.925 -0.855", "H -2.065 -1.261 1.003", "H -1.336 -3.032 -0.451", "H 3.489 -0.032 -0.731", "H -0.791 1.401 1.429", "H 0.127 0.192 2.867", "H 0.821 -0.813 1.947", "H -2.008 0.889 2.217", "H 3.039 0.904 0.416", "H 3.784 0.914 2.654", "H 2.265 0.609 2.511"], "intermediate 2": ["F 0.714 -1.087 0.254", "Si 0.557 0.019 -1.052", "F 1.303 -1.110 -2.074", "F 0.589 1.172 -2.290", "N -1.148 -0.465 -1.376", "Si -1.997 0.328 -2.651", "Si -1.869 -1.705 -0.419", "O 2.403 0.559 -0.661", "F 0.193 1.262 0.071", "O 0.963 -0.422 2.909", "O -1.219 1.279 2.387", "O 2.888 1.197 1.842", "H -3.377 -0.225 -2.730", "H -1.387 0.125 -3.993", "H -2.144 1.795 -2.450", "H -1.168 -3.014 -0.509", "H -3.259 -1.938 -0.898", "H -1.976 -1.361 1.025", "H 3.049 -0.111 -0.936", "H -0.808 1.291 1.495", "H 0.182 0.173 2.948", "H 0.875 -0.823 2.020", "H -1.993 0.703 2.288", "H 2.612 0.795 0.300", "H 3.769 0.929 2.145", "H 2.249 0.633 2.351"], "saddle 2": ["F -0.515 -2.144 -1.003", "Si -0.731 -0.553 -0.405", "F -2.406 -0.659 -0.747", "F -0.447 0.025 -2.021", "N -0.989 -1.114 1.332", "Si 0.358 -1.209 2.394", "Si -2.569 -1.611 1.795", "O -0.882 1.171 0.046", "F 1.012 -0.496 -0.126", "O 0.763 2.926 -0.707", "O 2.520 1.335 -1.178", "O 1.676 0.565 -3.550", "H 1.383 -2.222 2.016", "H -0.116 -1.600 3.753", "H 1.071 0.087 2.571", "H -2.533 -2.100 3.203", "H -3.583 -0.520 1.771", "H -3.117 -2.736 0.988", "H -1.080 1.248 0.989", "H 0.051 2.237 -0.367", "H 1.739 2.178 -0.958", "H 0.977 3.506 0.042", "H 0.861 0.261 -3.085", "H 2.095 0.570 -0.701", "H 2.378 1.095 -2.145", "H 2.086 -0.238 -3.907"], "intermediate 3": ["F 0.674 -0.368 -0.829", "Si -0.258 1.003 -0.266", "F 0.043 1.749 -1.780", "F -1.090 2.414 0.239", "N -1.819 0.203 -0.830", "Si -3.284 1.093 -0.697", "Si -1.745 -1.358 -1.545", "O -0.362 0.290 1.358", "F 1.253 1.741 0.287", "O 3.201 0.376 1.164", "O 1.589 -0.817 2.657", "O 3.222 -1.146 -0.913", "H -4.407 0.269 -1.229", "H -3.306 2.362 -1.478", "H -3.659 1.436 0.703", "H -3.124 -1.805 -1.891", "H -1.193 -2.407 -0.643", "H -0.968 -1.422 -2.814", "H -1.175 -0.228 1.428", "H 0.782 -0.405 2.192", "H 3.358 -0.273 0.389", "H 2.508 1.015 0.797", "H 2.634 -0.162 1.873", "H 1.570 -0.492 3.571", "H 3.297 -2.096 -0.732", "H 2.256 -0.971 -1.011"], "saddle 3": ["F 0.620 -0.462 -0.505", "Si -0.363 0.898 -0.182", "F 0.232 1.599 -1.591", "F -1.041 2.388 0.253", "N -1.863 0.188 -0.856", "Si -3.354 1.017 -0.605", "Si -1.769 -1.303 -1.719", "O -0.436 0.362 1.460", "F 1.507 1.852 0.539", "O 3.186 0.378 1.268", "O 1.478 -1.005 2.708", "O 3.238 -0.918 -1.066", "H -4.473 0.166 -1.091", "H -3.452 2.311 -1.335", "H -3.619 1.302 0.831", "H -3.101 -1.611 -2.305", "H -1.399 -2.465 -0.864", "H -0.800 -1.262 -2.846", "H -0.797 1.034 2.054", "H 0.716 -0.549 2.244", "H 3.383 -0.160 0.450", "H 2.354 1.142 0.905", "H 2.662 -0.239 1.871", "H 1.401 -1.942 2.472", "H 3.427 -1.869 -1.057", "H 2.261 -0.849 -1.032"], "intermediate 4": ["F 1.323 -3.027 0.990", "Si 0.659 -1.633 0.422", "F 1.840 -0.752 1.296", "F -0.444 -2.563 -0.493", "N -0.638 -0.874 1.313", "Si -2.290 -1.213 0.861", "Si -0.254 0.198 2.633", "O 0.660 2.670 -0.509", "F 0.026 -0.730 -3.046", "O -1.257 1.521 -2.109", "O 2.846 1.132 -1.035", "O 1.274 -1.026 -1.027", "H -2.688 -2.625 1.088", "H -3.170 -0.373 1.714", "H -2.586 -0.849 -0.547", "H 0.575 -0.441 3.683", "H -1.531 0.603 3.274", "H 0.418 1.450 2.196", "H 0.453 2.457 0.415", "H -0.063 2.248 -1.038", "H -2.036 1.209 -1.624", "H -0.864 0.708 -2.492", "H 3.152 1.326 -1.934", "H 2.099 1.766 -0.873", "H 0.562 -0.902 -2.179", "H 1.934 -0.278 -0.978"], "saddle 4": ["F -2.914 0.931 0.807", "Si -1.560 0.454 0.016", "F -2.503 -0.622 -0.902", "F -0.641 1.488 1.021", "N -0.640 -0.955 0.720", "Si -0.234 -0.754 2.462", "Si -1.159 -2.600 0.214", "O -1.064 1.213 -1.364", "F 1.575 -0.869 -0.319", "O 2.719 1.545 0.013", "O 0.842 3.133 -1.188", "O 0.671 -0.412 -2.917", "H 1.033 -0.014 2.611", "H -1.344 -0.099 3.182", "H -0.063 -2.122 3.005", "H -0.215 -3.534 0.873", "H -1.019 -2.756 -1.245", "H -2.526 -2.899 0.689", "H -0.408 1.949 -1.256", "H 0.517 -0.882 0.176", "H 2.758 1.716 0.966", "H 2.325 0.645 -0.066", "H 1.567 2.607 -0.763", "H 1.173 3.351 -2.072", "H 1.148 -0.677 -2.107", "H -0.035 0.164 -2.556"], "intermediate 5": ["F -2.888 0.984 0.885", "Si -1.576 0.496 0.040", "F -2.556 -0.590 -0.815", "F -0.604 1.491 1.021", "N -0.623 -0.944 0.717", "Si -0.281 -0.797 2.500", "Si -1.126 -2.599 0.164", "O -1.108 1.225 -1.356", "F 1.685 -0.820 -0.331", "O 2.725 1.547 -0.063", "O 0.828 3.101 -1.242", "O 0.756 -0.438 -2.820", "H 0.990 -0.078 2.688", "H -1.422 -0.134 3.156", "H -0.164 -2.185 2.999", "H -0.123 -3.515 0.751", "H -1.057 -2.681 -1.304", "H -2.459 -2.910 0.715", "H -0.431 1.951 -1.280", "H 0.389 -0.840 0.270", "H 2.787 1.733 0.886", "H 2.344 0.628 -0.125", "H 1.561 2.578 -0.820", "H 1.144 3.305 -2.135", "H 1.196 -0.638 -1.961", "H 0.010 0.127 -2.541"], "saddle 5": ["F -1.280 1.316 1.976", "Si -0.116 0.403 2.622", "F -0.649 -0.989 3.246", "F -0.083 1.183 4.065", "N -0.353 -0.779 0.665", "Si -1.968 -0.599 -0.061", "Si 0.240 -2.447 0.864", "O 0.565 2.527 -0.941", "F 2.024 0.452 -0.217", "O 1.420 0.632 2.208", "O 1.448 -0.676 -2.598", "O -0.459 1.347 -3.202", "H -2.137 -1.617 -1.128", "H -2.978 -0.842 0.990", "H -2.096 0.751 -0.641", "H 1.401 -2.453 1.776", "H -0.873 -3.255 1.409", "H 0.640 -2.989 -0.455", "H -0.111 2.612 -0.252", "H 1.142 1.776 -0.641", "H 1.732 0.531 1.249", "H 0.773 -0.037 -2.913", "H 0.343 -0.285 0.078", "H 1.724 -0.307 -1.728", "H -0.204 1.892 -3.961", "H -0.146 1.851 -2.409"], "the products' complex": ["F -1.074 2.362 1.679", "Si 0.323 1.481 2.110", "F 1.169 2.307 0.965", "F 1.727 0.608 2.496", "N -0.164 0.088 -1.479", "Si -1.677 0.110 -2.340", "Si 1.333 0.793 -2.024", "O 0.655 -2.349 1.644", "F -2.801 -0.284 1.056", "O -0.447 0.078 1.598", "O 0.270 2.059 3.672", "O 0.454 -2.725 -1.058", "H -2.519 1.283 -1.990", "H -2.452 -1.122 -2.055", "H -1.353 0.170 -3.786", "H 1.319 2.278 -2.066", "H 2.422 0.345 -1.126", "H 1.583 0.303 -3.402", "H -1.845 -0.108 1.284", "H 1.587 -2.367 1.909", "H -0.474 2.656 3.837", "H 0.038 -0.791 1.680", "H 0.269 -1.789 -1.308", "H -0.279 0.117 -0.457", "H 1.279 -2.949 -1.515", "H 0.657 -2.555 0.675"], "saddle 6": ["F 0.263 0.252 -3.240", "Si 0.068 0.649 -1.678", "F -1.151 -0.324 -1.335", "F -0.392 2.168 -1.838", "N 1.579 0.338 -0.992", "Si 2.289 1.239 0.342", "Si 2.589 -0.946 -1.669", "O 0.368 -2.534 0.931", "F -0.912 -0.633 2.189", "O -0.623 1.294 0.596", "O -3.454 -0.997 1.813", "O -3.470 1.345 0.251", "H 1.851 2.651 0.316", "H 3.756 1.193 0.116", "H 2.009 0.628 1.660", "H 1.720 -2.021 -2.197", "H 3.434 -1.470 -0.573", "H 3.462 -0.434 -2.752", "H -0.123 -1.804 1.397", "H 0.026 -2.519 0.026", "H -0.707 0.557 1.286", "H -0.455 2.121 1.070", "H -3.556 -1.801 1.283", "H -2.471 -0.911 1.971", "H -3.603 0.518 0.765", "H -2.496 1.442 0.260"], "held point 2": ["F -2.763 -1.529 1.103", "Si -1.471 -0.596 0.990", "F -1.715 0.601 2.006", "F -1.580 0.019 -0.474", "N -0.082 -1.479 1.304", "Si 0.052 -3.157 0.741", "Si 1.315 -0.909 2.232", "O 0.854 1.820 0.684", "F 1.529 1.086 -1.751", "O 1.018 -1.395 -2.271", "O -0.438 2.457 -2.677", "O -1.416 3.298 -0.259", "H 1.461 -3.399 0.364", "H -0.335 -4.092 1.823", "H -0.850 -3.331 -0.419", "H 2.414 -0.472 1.348", "H 0.909 0.149 3.175", "H 1.781 -2.099 2.990", "H 1.151 1.519 -0.214", "H 0.073 2.376 0.489", "H 0.055 -1.478 -2.234", "H 1.199 -0.435 -2.058", "H -1.032 1.841 -3.130", "H 0.333 1.897 -2.360", "H -1.128 3.046 -1.173", "H -1.335 4.263 -0.229"], "intermediate 6": ["F 1.166 2.002 -0.806", "Si -0.441 1.491 -0.986", "F -0.743 2.821 -1.893", "F -1.994 0.911 -1.350", "N -0.732 1.464 0.723", "Si -2.205 0.734 1.322", "Si 0.490 2.073 1.814", "O 2.421 -0.947 -1.376", "F 1.157 -3.007 -0.554", "O 0.172 0.094 -1.800", "O 0.832 -1.819 1.778", "O -0.950 -2.142 -1.682", "H -2.380 -0.658 0.844", "H -3.418 1.518 0.982", "H -2.108 0.686 2.802", "H -0.085 2.076 3.182", "H 1.706 1.220 1.848", "H 0.889 3.465 1.496", "H 2.921 -1.138 -2.184", "H 2.023 -1.823 -1.077", "H 1.160 -0.217 -1.664", "H -0.403 -0.787 -1.806", "H 1.400 -1.037 1.727", "H 0.959 -2.278 0.907", "H -0.166 -2.576 -1.213", "H -1.671 -2.127 -1.033"], "saddle 7": ["F 0.116 1.802 2.363", "Si 0.227 0.620 1.140", "F 0.554 -0.502 2.294", "F -1.362 0.923 0.784", "N 1.497 1.479 0.326", "Si 1.788 3.157 0.724", "Si 2.524 0.636 -0.809", "O -1.262 -0.774 -2.269", "F -2.393 -2.843 -1.063", "O -3.559 -0.958 0.467", "O -0.476 -2.970 0.410", "O 0.228 -0.704 -0.038", "H 0.536 3.950 0.712", "H 2.677 3.719 -0.325", "H 2.469 3.348 2.029", "H 3.690 1.518 -1.079", "H 1.871 0.360 -2.112", "H 3.055 -0.631 -0.253", "H -1.763 -1.554 -1.913", "H -1.922 -0.072 -2.368", "H -2.832 -0.320 0.569", "H -3.177 -1.670 -0.099", "H -1.337 -2.991 -0.208", "H -0.774 -3.082 1.327", "H -0.282 -0.561 -0.882", "H -0.094 -1.881 0.275"], "intermediate 7": ["F 1.690 -1.525 0.169", "Si 0.083 -1.999 0.487", "F 0.034 -2.780 -1.027", "F 0.551 -3.428 1.242", "N -0.491 -0.314 -0.548", "Si -0.239 -0.445 -2.330", "Si -2.130 0.278 -0.091", "O 0.127 -1.050 1.941", "F -1.576 -2.331 0.694", "O 1.117 2.775 -0.079", "O 0.492 1.593 2.286", "O 2.981 0.792 -0.711", "H -0.414 0.929 -2.866", "H 1.123 -0.905 -2.642", "H -1.292 -1.306 -2.898", "H -3.128 -0.530 -0.818", "H -2.213 1.683 -0.560", "H -2.326 0.245 1.367", "H 2.312 1.492 -0.534", "H -0.620 -1.245 2.523", "H 0.809 2.394 0.783", "H 0.331 2.802 -0.644", "H -0.330 1.893 2.702", "H 0.373 0.612 2.159", "H 2.564 -0.028 -0.386", "H 0.173 0.400 -0.219"], "saddle 8": ["F 1.238 1.451 -0.325", "Si -0.372 1.022 -0.546", "F -0.752 2.280 -1.528", "F -1.825 0.201 -0.740", "N -0.789 1.510 1.092", "Si -2.399 1.209 1.682", "Si 0.419 2.270 2.087", "O 2.640 -1.047 -1.731", "F 1.453 -3.071 -0.718", "O 0.252 -0.098 -1.790", "O 0.333 -1.229 0.821", "O -0.606 -2.493 -2.139", "H -2.705 -0.233 1.859", "H -3.448 1.805 0.817", "H -2.525 1.844 3.020", "H -0.218 2.653 3.374", "H 1.550 1.365 2.420", "H 0.974 3.510 1.488", "H 2.979 -1.251 -2.615", "H 2.284 -1.914 -1.364", "H 1.247 -0.335 -1.793", "H -0.235 -0.984 -1.947", "H 0.957 -0.954 1.507", "H 0.804 -1.935 0.308", "H 0.155 -2.847 -1.586", "H -1.412 -2.727 -1.654"], "saddle 9": ["F 1.395 1.641 0.018", "Si -0.111 0.892 -0.035", "F -0.578 1.985 -1.201", "F -1.387 -0.097 -0.477", "N -0.781 1.547 1.450", "Si -2.179 0.791 2.144", "Si -0.006 2.905 2.201", "O 2.776 -2.088 -1.604", "F 0.387 -2.763 -0.331", "O 0.892 -0.053 -2.313", "O 0.694 -0.587 0.493", "O -0.765 -2.345 -2.781", "H -2.004 -0.676 2.289", "H -3.419 1.023 1.357", "H -2.401 1.355 3.500", "H -0.890 3.426 3.275", "H 1.298 2.559 2.828", "H 0.236 4.009 1.238", "H 3.007 -2.631 -2.373", "H 2.016 -2.546 -1.191", "H 1.651 -0.635 -2.096", "H 0.209 -0.695 -2.597", "H 1.634 -0.477 0.702", "H 0.495 -1.723 0.068", "H -0.447 -2.591 -1.886", "H -1.721 -2.223 -2.679"], "saddle 10": ["F 1.117 -1.493 0.567", "Si -0.596 -1.405 0.873", "F -0.797 -2.752 -0.180", "F -0.378 -2.504 2.181", "N -0.834 -0.223 -0.576", "Si -0.596 -0.930 -2.153", "Si -2.180 0.880 -0.482", "O -0.349 -0.061 2.013", "F -2.289 -1.404 1.189", "O 1.056 1.976 1.759", "O 3.136 -0.327 -0.737", "O 1.256 1.572 -0.604", "H -0.561 0.189 -3.141", "H 0.695 -1.642 -2.270", "H -1.692 -1.825 -2.609", "H -3.490 0.266 -0.832", "H -1.964 1.968 -1.479", "H -2.302 1.523 0.844", "H 1.213 1.874 0.574", "H -0.320 -0.393 2.921", "H 0.446 1.127 1.923", "H 0.514 2.761 1.941", "H 3.883 -0.218 -0.130", "H 2.475 -0.865 -0.242", "H 2.069 1.004 -0.715", "H 0.487 0.903 -0.637"]}, "notes_on_the_results": {"doubts": ["A side branch leads to intermediate 7, with another of the molecules bound to the centre. By our calculation of a like case, in which that molecule is the etchant, breaking the named bond from there, or one like it, is easier than returning to the path. That rival reaction may well be the main one, and the barrier leaves its branch out."]}, "run_times": ["search by a learned potential (OrbMol-v2) plus a model of solvation (26 atoms): 775 s on 32 vCPUs (AMD EPYC).", "convergence of saddles, with the descents to their ends, by B3LYP-D4 in C-PCM water, in PySCF, 13 runs (26 atoms): 293 to 787 s each on 8 vCPUs (AMD EPYC, Intel Xeon).", "relaxation of the lowest candidates by B3LYP-D4 in C-PCM water, in PySCF, 11 runs (26 atoms): 45 to 635 s each on 8 vCPUs (AMD EPYC, Intel Xeon).", "vibrations by B3LYP-D4 in C-PCM water, in PySCF, 22 runs (13 to 26 atoms): 154 to 1,311 s each on 16 vCPUs (AMD EPYC, Intel Xeon).", "def2-TZVPD single points in PySCF, in four functionals in SMD water, and in ωB97M-V also in C-PCM and a vacuum, 27 runs (3 to 26 atoms): 18 to 1,383 s each on 4 vCPUs (AMD EPYC, Intel Xeon).", "search by a learned potential (OrbMol-v2) plus a model of solvation, 3 runs (13 atoms): 105 to 417 s each on 16 vCPUs (AMD EPYC).", "relaxation of the lowest candidates by B3LYP-D4 in C-PCM water, in PySCF, 5 runs (3 to 13 atoms): 16 to 225 s each on 4 vCPUs (AMD EPYC).", "vibrations by B3LYP-D4 in C-PCM water, in PySCF, 4 runs (3 to 13 atoms): 7 to 176 s each on 4 vCPUs (AMD EPYC).", "search by a learned potential (OrbMol-v2) plus a model of solvation, 3 runs (3 to 10 atoms): 10 to 133 s each on 4 vCPUs (AMD EPYC)."]}